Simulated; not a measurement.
{"formula": "Y4MgAl3", "space_group": "P4/mmm", "property": "optical response and colour of a metal", "method": {"name": "r²SCAN", "program": "dft", "known_error": "In our tests on 21 metals, its reflectance near 633 nm missed the measured one by 4 percentage points in the median, but by 19 to 28 in copper, TiN and AuAl₂, and in an earlier test by 38 in VN."}, "notes": ["The spectrum is that of independent particles, without local fields or spin–orbit coupling. The free electrons' damping isn't calculated, but taken as 0.1 eV. The transitions between bands are smeared by 0.1 eV, and their lifetimes, which would smooth peaks and dips, are left out.", "A reflectance is a flat surface's at normal incidence, and the colour is that of its mirror reflection in daylight. They and ε are means over polarisations. The film is free-standing and has that mean ε, and the sunlight is AM1.5G. The sphere is far smaller than the wavelength, and a value for a range is a mean over photon energy.", "The lowest plasmon is taken as the first energy at which ε₁ rises through zero with an ε₂ under 2, or under 5 if that zero is sharp. The strongest peak of energy loss can lie far higher. Over 8 eV ε₁ often grazes zero, so the plasmon can be many eV wide, and another zero could have counted. Its energy hasn't been tested against measurement."], "structure": {"cell": {"a": 5.144, "c": 7.298}, "sites": [["Y", "4i", 0, 0.5, 0.2544], ["Mg", "1a", 0, 0, 0], ["Al", "1b", 0, 0, 0.5], ["Al", "1c", 0.5, 0.5, 0], ["Al", "1d", 0.5, 0.5, 0.5]], "relaxed_in": "r²SCAN", "starting_structure": "a calculated one from the Alexandria database"}, "values": {"unscreened_plasma_energy_of_free_electrons_eV": 3.3, "polarisation_of_plasmon_and_onset": "none, as they are those of the mean ε", "lowest_plasmon_eV": 13.14, "interband_onset_eV": null, "reflectance_percent": {"450 nm": 57, "550 nm": 59, "633 nm": 61, "650 nm": 61}, "permittivity_at_633_nm": {"ε1": -1.9, "ε2": 31}, "interband_ε2": {"0.5 eV": 5.0, "0.75 eV": 7.0, "1 eV": 13, "1.25 eV": 28, "1.5 eV": 35, "2 eV": 29, "3 eV": 14, "5 eV": 4.0}, "plasmonic_quality_−ε1/ε2_at_633_nm": 0.06, "colour_CIELAB": {"L*": 82, "a*": 2, "b*": 3, "C*": 3}, "sunlight_absorbed_by_an_opaque_piece_percent": 44, "daylight_through_a_10_nm_film_percent": 19, "width_of_hyperbolic_range_eV": 0.0, "absorption_of_a_small_sphere_in_water_um2_per_um3": {"400 to 700 nm": 14, "700 to 1350 nm": 2.8}, "mean_interband_ε2_from_800_to_2500_nm": 18}, "ground_state": {"method": "r²SCAN", "program": "dft", "energy_above_hull_meV_per_atom": 17, "magnetic_order": "none"}, "notes_on_the_results": {"notes": ["The mean ε₁ first rises through zero at 0.60 eV, but with an ε₂ of 11 that is too damped to count as a plasmon. The lowest zero that is sharp, or has little loss, is the plasmon at 13.14 eV.", "Up to 8 eV, the mean ε₂ of the transitions between bands has local peaks of 38 at 1.6 eV and 5.9 at 6.6 eV. It is already over 1 at 0.3 eV, the lowest energy that is looked at, so no onset is given. A clear window, in which it stays under 1 just above the plasmon, is looked for only where the plasmon lies under 5 eV.", "The absorption of a small sphere of it in water has no strong, clear peak between 0.5 and 5 eV, but rises to 126 μm² per μm³ by 5 eV. The sphere's plasmon needs ε₁ near −3.5 and a small ε₂.", "From 1.83 eV to 1.93 eV, ε₁ is negative for one polarisation and positive for another. But to count as hyperbolic it has to be larger in size than ε₂ in both, and no such range is 0.05 eV wide. Within that stretch it comes nearest at 1.90 eV, where ε is −1.3 + 32i across c and 1.4 + 32i along c."]}, "run_times": {"this_property": ["r²SCAN single point with independent-particle optics (8 atoms, 294 k-points, 147-point k-mesh for the optics, 108 bands, k·p interpolation between the k-points): 48 s on 4 vCPUs (AMD EPYC)."]}}